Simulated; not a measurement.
{"material": "AlN with Ca on 8.33% of the cation sites and Zr on 8.33% of the cation sites, as a (0001) film at -2% biaxial strain", "series": ["AlN with 4 X on cation sites and 4 Zr on cation sites, in a cell of 48 formula units, as a film at -2% strain: the element X changes", "AlN with 4 Ca on cation sites and 4 X on cation sites, in a cell of 48 formula units, as a film at -2% strain: the element X changes", "AlN with 4 Ca on cation sites and 4 Zr on cation sites, in a cell of 48 formula units, as a film: the strain changes", "AlN with n Ca on cation sites and n Zr on cation sites, in a cell of 48 formula units, as a film at -2% strain: the number n changes"], "method": "Plane-wave PAW DFT in our DFT code, with static nuclei, in a neutral periodic cell of 48 formula units, Al40Ca4Zr4N48. Structures were searched with the learned potential PET-MAD, which also proposed the steps, and relaxed on r²SCAN+rVV10's forces at the k-point (¼, ¼, ¼). Values in r²SCAN, PBEsol and LDA are each relaxed again in that functional, on its own lattice, and HSE06's are single points on the r²SCAN+rVV10 structures. Energies, gaps and charges are taken on four k-points that include Γ, after a search for lower electronic states, which also tries spin in the main method, and in the others if the gap is narrow. A gap is between the last filled and the first empty level there, a defect's included. The smooth cutoff is centred at 570 eV, or 510 eV in HSE06. The film is a bulk cell with no surfaces, whose plane is held at this strain from the same composition's stress-free wurtzite phase (positive is tensile). Its height is free. The cations are in one fixed quasi-random arrangement. Coordinations are Hoppe's effective ones, with their weighted bond lengths. The layered structure is the wurtzite's own cell, relaxed with each column's mean buckling held at zero, so it needn't be a minimum. Two cells' levels are lined up by the mean electrostatic potential at their N atoms. There is no vibrational, surface or interface energy.", "known_errors": ["The checks against measurements give mean differences, for r²SCAN+rVV10 unless another method is named. Our marks were set beforehand. A value's is in brackets, and changes between compositions or stresses have to be within 50% of their size, with 80% going the right way.", "The lattice constant a, against AlScN and GaScN films: 0.8% off on 13 values (mark 1%); the changes are 31% off; 9 of 9 go the right way. This met our marks.", "The ratio c/a, against AlScN, AlBN, GaScN and ZnMgO films: 0.9% off on 20 values (mark 1.5%); the changes are 33% off; 12 of 12 go the right way. This met our marks.", "The HSE06 gap, against AlScN, AlBN, AlYN and ZnMgO films: 12% off on 13 values (mark 10%); the changes are 39% off; 7 of 8 go the right way. This missed our marks.", "The dopant's share past which rock salt is lower than wurtzite, against where it first appears in films: 33% off on 4 values (mark 25%). This missed our marks. It's 49% against 35 to 40% in AlScN, 37% against 58% in ZnMgO, and 19% against 30% in AlCrN.", "Other dopants weren't checked, nor the effects of vacancies or strain.", "VASP's r²SCAN+rVV10 differs by 1% on 7 energies (of 339 meV per formula unit on average).", "In undoped crystals, on 33 energies (of 350 meV per formula unit on average), the differences from the RPA are 3% for r²SCAN+rVV10, 5% for r²SCAN, 9% for PBEsol, 6% for LDA and 4% for HSE06.", "A doped cell's stress-free phases are searched twice, the second time harder. So a lower form may remain.", "Another quasi-random arrangement of the dopants changed 36 energies between phases by 5% on average, and 27 meV per formula unit at most."], "energy_over_the_wurtzite_phase_meV_per_formula_unit": {"layered hexagonal (held flat)": {"r²SCAN+rVV10": 507.7, "r²SCAN": 508.0, "PBEsol": 465.0, "LDA": 474.8, "HSE06": 500.2, "methods_agree_on_the_sign": "yes"}}, "lowest_of_these": {"r²SCAN+rVV10": "wurtzite", "r²SCAN": "wurtzite", "PBEsol": "wurtzite", "LDA": "wurtzite", "HSE06": "wurtzite"}, "changes": {"from": "AlN with Ca on 8.33% of the cation sites and Zr on 8.33% of the cation sites, as a (0001) film at 0% biaxial strain", "the layered hexagonal (held flat) phase's energy over the wurtzite phase's, in meV per formula unit": {"r²SCAN+rVV10": 145.2, "r²SCAN": 140.3, "PBEsol": 145.4, "LDA": 151.8, "HSE06": 142.7, "methods_agree_on_the_sign": "yes"}, "the wurtzite phase's gap, in eV": {"r²SCAN+rVV10": 0.0, "r²SCAN": -0.01, "PBEsol": -0.01, "LDA": 0.0, "HSE06": -0.02, "methods_agree_on_the_sign": "too close to tell"}, "the wurtzite phase's last filled and first empty levels, in eV": {"HSE06": [-0.05, -0.07]}}, "phases": {"wurtzite": {"search": "PET-MAD relaxed 17 starts, of which 17 kept this phase, and r²SCAN+rVV10 refined 1.", "r²SCAN+rVV10": {"a_A": 3.142, "c_A": 5.127, "c_over_a": 1.632, "mean_u": 0.3795, "least_and_most_buckling_of_a_column_A": [0.29, 0.73], "volume_per_cation_site_A3": 21.92, "by_element": {"Al": {"coordination": 3.9, "bond_A": 1.885, "bader_charge_e": 2.5}, "Ca": {"coordination": 4.0, "bond_A": 2.231, "bader_charge_e": 1.42}, "Zr": {"coordination": 4.1, "bond_A": 2.055, "bader_charge_e": 2.29}, "N": {"coordination": 3.7, "bond_A": 1.901, "bader_charge_e": -2.39}}, "mean_stress_in_the_plane_GPa": -7.9}, "r²SCAN": {"a_A": 3.146, "c_A": 5.134}, "PBEsol": {"a_A": 3.149, "c_A": 5.131}, "LDA": {"a_A": 3.125, "c_A": 5.089}, "gap_eV": {"r²SCAN+rVV10": 2.63, "r²SCAN": 2.64, "PBEsol": 2.25, "LDA": 2.24, "HSE06": 3.44}}, "layered hexagonal (held flat)": {"r²SCAN+rVV10": {"a_A": 3.142, "c_A": 4.732, "c_over_a": 1.506, "mean_u": 0.5, "least_and_most_buckling_of_a_column_A": [0.0, 0.0], "volume_per_cation_site_A3": 20.24, "by_element": {"Al": {"coordination": 3.3, "bond_A": 1.797, "bader_charge_e": 2.51}, "Ca": {"coordination": 4.2, "bond_A": 2.149, "bader_charge_e": 1.35}, "Zr": {"coordination": 4.0, "bond_A": 2.02, "bader_charge_e": 2.31}, "N": {"coordination": 3.1, "bond_A": 1.817, "bader_charge_e": -2.4}}, "mean_stress_in_the_plane_GPa": -38.2}, "r²SCAN": {"a_A": 3.146, "c_A": 4.778}, "PBEsol": {"a_A": 3.149, "c_A": 4.677}, "LDA": {"a_A": 3.125, "c_A": 4.62}, "gap_eV": {"r²SCAN+rVV10": 2.19, "r²SCAN": 2.28, "PBEsol": 1.69, "LDA": 1.62, "HSE06": 2.91}, "last_filled_and_first_empty_levels'_shifts_from_the_wurtzite_phase_eV": {"HSE06": [0.76, 0.22]}}}, "r²SCAN+rVV10_structure_of_the_wurtzite_phase": {"cell_A": [[9.427, 0.0, 0.0], [0.0, 10.886, 0.0], [0.0, 0.0, 10.254]], "fractional_positions": {"Al": "0.0003 0.9995 0.9974; 0.1638 0.2468 0.9951; 0.0005 0.1619 0.2476; 0.1611 0.4061 0.2493; 0.9973 0.9982 0.5004; 0.1582 0.2506 0.4989; 0.9967 0.1647 0.7479; 0.1615 0.4082 0.7486; 0.0073 0.5029 0.9928; 0.1574 0.7559 0.0031; 0.0012 0.6727 0.2546; 0.1602 0.9268 0.2499; 0.9944 0.5020 0.5100; 0.1571 0.7574 0.5015; 0.9984 0.6684 0.7485; 0.1584 0.9180 0.7533; 0.3300 0.9978 0.9941; 0.5005 0.2530 0.0040; 0.3308 0.1731 0.2436; 0.5062 0.4031 0.2466; 0.5047 0.2463 0.4938; 0.3311 0.1576 0.7517; 0.3283 0.4910 0.0163; 0.4994 0.7511 0.9985; 0.5036 0.9298 0.2564; 0.5065 0.7552 0.5083; 0.4982 0.9154 0.7512; 0.8316 0.2528 0.9888; 0.6687 0.1596 0.2557; 0.6719 0.9961 0.5025; 0.8341 0.2457 0.5050; 0.6648 0.1641 0.7410; 0.8372 0.4177 0.7527; 0.6663 0.5019 0.9969; 0.8417 0.7511 0.9918; 0.8390 0.9234 0.2561; 0.6758 0.4999 0.5124; 0.8379 0.7521 0.5092; 0.6739 0.6711 0.7493; 0.8395 0.9152 0.7479", "Ca": "0.3337 0.0120 0.4994; 0.5034 0.3997 0.7573; 0.3289 0.6664 0.7638; 0.6671 0.0053 0.9914", "Zr": "0.3267 0.6730 0.2303; 0.3309 0.4892 0.4820; 0.8422 0.4128 0.2494; 0.6715 0.6774 0.2537", "N": "0.9976 0.0038 0.1845; 0.1589 0.2480 0.1809; 0.9966 0.1643 0.4356; 0.1358 0.4112 0.4303; 0.9981 0.0043 0.6858; 0.1628 0.2437 0.6879; 0.9970 0.1664 0.9352; 0.1686 0.4137 0.9386; 0.0164 0.5107 0.1812; 0.1479 0.7647 0.1877; 0.9956 0.6624 0.4391; 0.1437 0.9107 0.4275; 0.0016 0.4993 0.6947; 0.1428 0.7621 0.6811; 0.0047 0.6645 0.9358; 0.1632 0.9170 0.9432; 0.3321 0.0042 0.1927; 0.5071 0.2410 0.1891; 0.3287 0.2083 0.4206; 0.5283 0.4119 0.4339; 0.3265 0.9932 0.7151; 0.4938 0.2148 0.6688; 0.3342 0.1693 0.9422; 0.4961 0.4219 0.9756; 0.3325 0.4808 0.2108; 0.5039 0.7703 0.1829; 0.3334 0.6798 0.4406; 0.5222 0.9069 0.4341; 0.3118 0.4828 0.6703; 0.5211 0.7571 0.6858; 0.3267 0.6608 0.9964; 0.4769 0.9020 0.9320; 0.6729 0.9992 0.2097; 0.8326 0.2383 0.1805; 0.6726 0.1641 0.4405; 0.8349 0.4141 0.4502; 0.6718 0.9969 0.6942; 0.8339 0.2521 0.6888; 0.6619 0.2001 0.9195; 0.8382 0.4221 0.9455; 0.6625 0.4993 0.1862; 0.8477 0.7589 0.1831; 0.6724 0.6639 0.4520; 0.8359 0.9131 0.4430; 0.6882 0.5101 0.6913; 0.8369 0.7506 0.6913; 0.6684 0.6684 0.9445; 0.8579 0.9057 0.9277"}}, "run_times": ["one phase's search with PET-MAD, and its r²SCAN+rVV10 relaxations in our DFT code, 2 runs (96 atoms): 150 to 359 s each on 4 vCPUs (AMD EPYC).", "one phase's r²SCAN+rVV10 relaxations in our DFT code as a clamped film, with starts and steps from PET-MAD (96 atoms): 109 s on 8 vCPUs (AMD EPYC).", "one route's r²SCAN+rVV10 relaxations and elastic bands in our DFT code, with starts and steps from PET-MAD (96 atoms): 665 s on 8 vCPUs (AMD EPYC 9755).", "r²SCAN+rVV10 single points in our DFT code, with a search for lower electronic states and Bader charges (96 atoms): 398 s on 8 vCPUs (AMD EPYC 9755).", "the phases, bands and saddle relaxed again in r²SCAN, in our DFT code, with steps from PET-MAD (96 atoms): 509 s on 8 vCPUs (AMD EPYC 9755).", "r²SCAN single points in our DFT code, with a search for lower electronic states (96 atoms): 192 s on 8 vCPUs (AMD EPYC 9755).", "the phases, bands and saddle relaxed again in PBEsol, in our DFT code, with steps from PET-MAD (96 atoms): 575 s on 8 vCPUs (AMD EPYC 9755).", "PBEsol single points in our DFT code, with a search for lower electronic states (96 atoms): 44 s on 8 vCPUs (AMD EPYC 9755).", "the phases, bands and saddle relaxed again in LDA, in our DFT code, with steps from PET-MAD (96 atoms): 377 s on 8 vCPUs (AMD EPYC 9755).", "LDA single points in our DFT code, with a search for lower electronic states (96 atoms): 50 s on 8 vCPUs (AMD EPYC 9755).", "HSE06 single points in our DFT code, with a search for lower electronic states (96 atoms): 26 s on one H100."]}